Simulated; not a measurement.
{"formula": "MgZr4Se8", "space_group": "C2/m", "property": "optical response and colour of a metal", "method": {"name": "r²SCAN", "program": "dft", "known_error": "In our tests on 21 metals, its reflectance near 633 nm missed the measured one by 4 percentage points in the median, but by 19 to 28 in copper, TiN and AuAl₂, and in an earlier test by 38 in VN."}, "notes": ["The spectrum is that of independent particles, without local fields or spin–orbit coupling. The free electrons' damping isn't calculated, but taken as 0.1 eV. The transitions between bands are smeared by 0.1 eV, and their lifetimes, which would smooth peaks and dips, are left out.", "A reflectance is a flat surface's at normal incidence, and the colour is that of its mirror reflection in daylight. They and ε are means over polarisations. The film is free-standing and has that mean ε, and the sunlight is AM1.5G. The sphere is far smaller than the wavelength, and a value for a range is a mean over photon energy.", "The lowest plasmon is taken as the first energy at which ε₁ rises through zero with an ε₂ under 2, or under 5 if that zero is sharp. The strongest peak of energy loss can lie far higher."], "structure": {"cell": {"a": 13.04, "b": 7.549, "c": 9.178, "beta": 134.71}, "sites": [["Mg", "2a", 0, 0, 0], ["Zr", "4h", 0, 0.2588, 0.5], ["Zr", "4i", 0.2603, 0, 0.5144], ["Se", "4i", 0.0343, 0, 0.7393], ["Se", "4i", 0.4562, 0, 0.247], ["Se", "8j", 0.2094, 0.2471, 0.2494]], "relaxed_in": "r²SCAN", "starting_structure": "a calculated one from the Alexandria database"}, "values": {"unscreened_plasma_energy_of_free_electrons_eV": 2.94, "least_unscreened_plasma_energy_over_polarisations_eV": 0.83, "polarisation_of_plasmon_and_onset": "in the direction in which the crystal conducts best", "lowest_plasmon_eV": 1.19, "interband_onset_eV": null, "width_of_clear_window_above_plasmon_eV": 0.48, "reflectance_percent": {"450 nm": 27, "550 nm": 38, "633 nm": 36, "650 nm": 35}, "permittivity_at_633_nm": {"ε1": 12, "ε2": 7.5}, "interband_ε2": {"0.5 eV": 1.9, "0.75 eV": 0.71, "1 eV": 0.31, "1.25 eV": 0.12, "1.5 eV": 0.25, "2 eV": 8.4, "3 eV": 3.9, "5 eV": 11}, "colour_CIELAB": {"L*": 67, "a*": -6, "b*": 13, "C*": 14}, "sunlight_absorbed_by_an_opaque_piece_percent": 66, "daylight_through_a_10_nm_film_percent": 41, "width_of_hyperbolic_range_eV": 0.78, "absorption_of_a_small_sphere_in_water_um2_per_um3": {"400 to 700 nm": 15, "700 to 1350 nm": 8.4}, "mean_interband_ε2_from_800_to_2500_nm": 0.49}, "ground_state": {"method": "r²SCAN", "program": "dft", "energy_above_hull_meV_per_atom": 6, "magnetic_order": "none"}, "notes_on_the_results": {"notes": ["The free electrons' plasma energy is 2.94 eV (3.6 along a, 3.5 along b and 0.8 perpendicular to the ab plane). The plasmon is given for light polarised in the direction in which the crystal conducts best. With the transitions between bands, the lowest plasmon lies at 1.19 eV, where that polarisation's ε₁ rises through zero and ε₂, with the free electrons' part, is 0.85.", "Up to 8 eV, the mean ε₂ of the transitions between bands has local peaks of 11 at 2.2 eV and 11 at 5.0 eV. For light polarised in the direction in which the crystal conducts best, the ε₂ of the transitions between bands is already over 1 at 0.3 eV, the lowest energy that is looked at, so no onset is given. But it falls under 1 higher up. Counting only energies below 5 eV, it stays there longest from 0.65 eV, and that stretch ends at 1.68 eV. It stays under 1 from the plasmon up to 1.68 eV, which is a clear window of 0.48 eV.", "At 633 nm, depending on the polarisation, the reflectance runs from 32 to 38%, a contrast of 7 points by the unrounded values.", "Between 0.5 and 5 eV, a small sphere of it in water absorbs with its most prominent peak at 1.05 eV, where its cross-section for each volume is 53 μm² per μm³ and ε is −3.7 + 1.3i for the polarisation that absorbs most. The sphere's plasmon needs ε₁ near −3.5 and a small ε₂.", "From 0.37 eV to 1.15 eV the crystal is hyperbolic: ε₁ is negative for one polarisation and positive for another, and in both larger in size than ε₂. The loss matters least at 0.66 eV, where ε is −25 + 5.4i along a and 6.3 + 0.48i perpendicular to the ab plane. Its lower end is set by the positive ε₁, and just beyond it ε is 2.2 + 2.3i perpendicular to the ab plane. Its upper end is set by the negative ε₁, and just beyond it ε is −0.77 + 0.92i along a."]}, "run_times": {"this_property": ["r²SCAN single point with independent-particle optics (13 atoms, 192 k-points, 48-point k-mesh for the optics, 204 bands, k·p interpolation between the k-points): 63 s on 16 vCPUs (AMD EPYC)."]}}